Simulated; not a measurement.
{"formula": "Se", "space_group": "C222_1", "property": "dielectric response", "method": {"name": "r²SCAN perturbation theory for the field, and r²SCAN+rVV10 finite displacements for the vibrations, at 0 K", "program": "dft", "known_error": "In our tests against measurements, in r²SCAN, electronic permittivities of main-group and closed-shell compounds were typically 4% too high (65 crystals), and static ones under 20 were 4% off (85, mostly measured at room temperature)."}, "notes": ["In our tests on crystals that have gaps under 1.5 eV and no Pb or Bi, the electronic permittivity was up to 40% off.", "The indices and the reflectance, at normal incidence, hold well below the gap and above the vibrations, and the polarisability is by Clausius and Mossotti's relation. A single permittivity is a mean over directions, and the single index and the reflectance follow from the mean electronic permittivity. The principal indices are listed lowest first, and the birefringence is their spread.", "Tensors have x along a and y in the plane of a and b, and a Born tensor is that of the atom at its site's listed position, with a row for each direction of the field.", "The listed frequencies are harmonic, at Γ and transverse, with each degenerate set given once. Stability away from Γ wasn't calculated.", "The static permittivity is for a cell that keeps its shape, so it leaves out any part from a piezoelectric strain.", "The remaining notes are on the crystal's structure and ground state.", "The gap in r²SCAN+rVV10 is typically 20 to 30% too narrow, by our tests."], "caution": "The crystal's structure or ground state is in some doubt; see the notes after the results.", "structure": {"cell": {"a": 5.476, "b": 8.502, "c": 5.019}, "sites": [["Se", "8c", 0.1933, 0.1049, 0.1689]], "relaxed_in": "r²SCAN+rVV10", "starting_structure": "a calculated one from the Alexandria database"}, "values": {"static_permittivity": 8.16, "electronic_permittivity": 7.9, "ionic_permittivity": 0.26, "refractive_index": 2.81, "principal_refractive_indices": [2.536, 2.76, 3.109], "birefringence": 0.573, "reflectance_below_the_gap": 0.226, "electronic_polarisability_Å3_per_formula_unit": 4.86, "static_permittivity_tensor": [[7.68, 0, 0], [0, 6.76, 0], [0, 0, 10.1]], "electronic_permittivity_tensor": [[7.62, 0, 0], [0, 6.43, 0], [0, 0, 9.66]], "born_charges_e": [{"site": "Se", "mean": 0.0, "tensor": [[0, -0.17, 0.08], [-0.54, 0, 0.61], [-0.18, 0.16, 0]]}], "infrared_active_frequencies_cm-1": [56, 105, 127, 139, 213, 296], "permittivity_that_each_adds": [0.13, 0.02, 0.07, 0.0, 0.0, 0.04], "other_optical_frequencies_cm-1": [84, 185, 277], "highest_polar_longitudinal_frequency_cm-1": 298}, "measured": ["Measured on Se (amorphous): electronic permittivity 6.6 (298 K).", "Measured on Se (amorphous): electronic permittivity 5.95 (square of refractive index).", "Measured on Se (trigonal, P3121): highest zone-centre phonon 237 cm⁻¹ (A1 Raman).", "Measured on Se (trigonal, P3121): highest zone-centre phonon 233 cm⁻¹ (vibrational spectroscopy).", "Measured on Se (amorphous): refractive index 2.45 (at 2000 nm).", "Measured on Se (amorphous, glassy): refractive index 2.94 (at 400 nm).", "Measured on Se (amorphous): refractive index 2.4 (constant over 2-10 um wavelength).", "Measured on Se (trigonal, P3121): size of the birefringence 1.04.", "Measured on Se (amorphous): static permittivity 6 (298 K, at 1 kHz).", "Measured on Se (amorphous): static permittivity 6 (approximate).", "Measured on Se (amorphous): static permittivity 6.15 (298 K, quasi-static)."], "ground_state": {"method": "r²SCAN+rVV10", "program": "dft", "energy_above_hull_meV_per_atom": 39, "magnetic_order": "none"}, "notes_on_the_results": {"notes": ["Of the 0.26 that the ions add to the mean permittivity, 0.13 comes from the vibration at 56 cm⁻¹ (kinetic energy 100% Se), 0.07 from that at 127 cm⁻¹ (100% Se) and 0.04 from that at 296 cm⁻¹ (100% Se). The polar vibrations' mean frequency, weighted by what each adds and taken over inverse squares, is 74 cm⁻¹.", "The remaining notes are on the crystal's structure and ground state.", "The crystal's relaxation began in space group P1 with 4 atoms in the primitive cell, and ended within 0.03 Å of the higher symmetry of space group C222_1.", "Another structure of this formula, a measured one (COD 9008579) in space group P3_221, lies 39 meV per atom below the crystal."]}, "run_times": {"this_property": ["r²SCAN+rVV10 finite-difference Γ-point phonons with their ground state (4 atoms, 144 k-points): 3.1 min on 16 vCPUs (AMD EPYC).", "r²SCAN DFPT permittivity and Born charges with their ground state (4 atoms, 144 k-points, 288-point k-mesh for the field's response in a reduced basis, 1,200-point k-mesh for the sum of the electric susceptibility): 80 s on 16 vCPUs (Intel Xeon).", "Together these used 70 vCPU-minutes."]}}